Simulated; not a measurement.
{"formula": "SrPd2Bi2", "space_group": "P4/nmm", "property": "optical response and colour of a metal", "method": {"name": "r²SCAN+rVV10", "program": "dft", "known_error": "In our tests on 21 metals, its reflectance near 633 nm missed the measured one by 4 percentage points in the median, but by 19 to 28 in copper, TiN and AuAl₂, and in an earlier test by 38 in VN."}, "notes": ["The spectrum is that of independent particles, without local fields or spin–orbit coupling. The free electrons' damping isn't calculated, but taken as 0.1 eV. The transitions between bands are smeared by 0.1 eV, and their lifetimes, which would smooth peaks and dips, are left out.", "A reflectance is a flat surface's at normal incidence, and the colour is that of its mirror reflection in daylight. They and ε are means over polarisations. The film is free-standing and has that mean ε, and the sunlight is AM1.5G. The sphere is far smaller than the wavelength, and a value for a range is a mean over photon energy. The dip is the lowest clear local minimum from 390 to 750 nm, and its place is only rough.", "The lowest plasmon is taken as the first energy at which ε₁ rises through zero with an ε₂ under 2, or under 5 if that zero is sharp. The strongest peak of energy loss can lie far higher. Over 8 eV ε₁ often grazes zero, so the plasmon can be many eV wide, and another zero could have counted. Its energy hasn't been tested against measurement.", "The remaining notes are on the crystal's structure and ground state.", "A real form can lie above another if it is made at high pressure or temperature. DFT can also misrank two forms, as r²SCAN puts rutile above anatase, and hcp Co above bcc."], "caution": "The crystal's structure or ground state is in some doubt; see the notes after the results.", "values": {"unscreened_plasma_energy_of_free_electrons_eV": 3.98, "least_unscreened_plasma_energy_over_polarisations_eV": 2.31, "polarisation_of_plasmon_and_onset": "across c", "lowest_plasmon_eV": 10.89, "interband_onset_eV": null, "reflectance_percent": {"450 nm": 34, "550 nm": 39, "633 nm": 62, "650 nm": 65}, "permittivity_at_633_nm": {"ε1": -6.6, "ε2": 7.2}, "dip_in_reflectance": {"wavelength_nm": 490, "reflectance_percent": 30}, "interband_ε2": {"0.5 eV": 96, "0.75 eV": 43, "1 eV": 26, "1.25 eV": 23, "1.5 eV": 15, "2 eV": 6.5, "3 eV": 8.7, "5 eV": 7.4}, "plasmonic_quality_−ε1/ε2_at_633_nm": 0.92, "colour_CIELAB": {"L*": 72, "a*": 17, "b*": 12, "C*": 21}, "sunlight_absorbed_by_an_opaque_piece_percent": 40, "daylight_through_a_10_nm_film_percent": 56, "width_of_hyperbolic_range_eV": 0.0, "absorption_of_a_small_sphere_in_water_um2_per_um3": {"400 to 700 nm": 27, "700 to 1350 nm": 6.0}, "mean_interband_ε2_from_800_to_2500_nm": 35}, "structure": {"origin_choice": 2, "cell": {"a": 4.817, "c": 10.844}, "sites": [["Sr", "2c", 0.25, 0.25, 0.2371], ["Pd", "2a", 0.75, 0.25, 0], ["Pd", "2c", 0.25, 0.25, 0.6288], ["Bi", "2b", 0.75, 0.25, 0.5], ["Bi", "2c", 0.25, 0.25, 0.8762]], "relaxed_in": "r²SCAN+rVV10", "starting_structure": "a calculated one from the Materials Project"}, "ground_state": {"method": "r²SCAN+rVV10", "program": "dft", "energy_above_hull_meV_per_atom": 6, "magnetic_order": "none"}, "notes_on_the_results": {"notes": ["The free electrons' plasma energy is 3.98 eV (4.6 across c and 2.3 along c). The plasmon is given for light polarised across c, where the crystal conducts best. That polarisation's ε₁ first rises through zero at 2.28 eV, but with an ε₂ of 5.2 that is too damped to count as a plasmon. The lowest zero that is sharp, or has little loss, is the plasmon at 10.89 eV. By axis, the lowest plasmons are: none under 8 eV (a zero at 2.28 eV is too damped) across c and 5.98 eV (a zero at 0.15 eV is too damped) along c.", "Up to 8 eV, the mean ε₂ of the transitions between bands has local peaks of 8.9 at 3.1 eV and 6.3 at 6.7 eV. For light polarised across c, the ε₂ of the transitions between bands is already over 1 at 0.3 eV, the lowest energy that is looked at, so no onset is given. A clear window, in which it stays under 1 just above the plasmon, is looked for only where the plasmon lies under 5 eV.", "Between 0.5 and 5 eV, a small sphere of it in water absorbs with its most prominent peak at 2.16 eV, where its cross-section for each volume is 41 μm² per μm³ and ε is −2.4 + 5.0i for the polarisation that absorbs most. By 5 eV that cross-section has risen further, to 65. The sphere's plasmon needs ε₁ near −3.5 and a small ε₂.", "From 4.11 eV to 4.98 eV, ε₁ is negative for one polarisation and positive for another, and that is the widest of several such stretches. But to count as hyperbolic it has to be larger in size than ε₂ in both, and no such range is 0.05 eV wide. Within that stretch it comes nearest at 4.52 eV, where ε is −0.94 + 7.6i across c and 1.1 + 7.6i along c.", "The remaining notes are on the crystal's structure and ground state.", "The crystal lies 6 meV per atom above another structure of this formula, one from the Materials Project in space group P2_1/m."]}, "run_times": {"this_property": ["r²SCAN+rVV10 single point with independent-particle optics (10 atoms, 256 k-points, 100 empty bands): 30 min on 4 vCPUs (AMD EPYC)."]}}